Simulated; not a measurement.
{"formula": "Hf3Ir5", "space_group": "Cmmm", "property": "orbital make-up of the electronic states", "method": {"name": "r²SCAN, with Löwdin's projections of the states", "program": "our DFT code", "known_error": "In our tests on 61 crystals, our DFT code and VASP agreed within 0.05 eV on a centre and 1 point on a share nine times in ten, but another choice of orbitals often changes a share by 10 to 60% of itself, and typically moves a centre by 0.1 eV, or by 0.3 for an early metal's d and 0.7 for a metal's p."}, "notes": ["Our DFT code projects the states on free atoms' orbitals, made orthogonal by Löwdin's method, and our own script averages over energy, so counts and shares are approximate.", "A shell's centre is the mean energy of the middle 80% of its filled states, over all its element's atoms, and its marks are the means around their 10% and 90% points. Its count includes its share of the bonds, so a formally empty shell has one too.", "Energies are from the Fermi level, and states are counted down to −12 eV, or −17 for Hf 5d. A shell may have gaps between its marks, so its centre is a mean and needn't be a level. Weight in a distant band can pull a mark far out, and the centre too.", "Densities of states are of both spins, and are converged to about 5%, except beside narrow peaks and in dips. Those at the Fermi level are averaged over about 0.1 eV, so beside a steep edge they take in its tail.", "The rest of the states lies in shells that aren't named, such as most elements' outer s, or in no orbital, as between the atoms. Most metals' empty p shells aren't projected on, so their neighbours' counts and shares take in part of that weight.", "These states are calculated without spin–orbit coupling, which would split Hf 5d and Ir 5d."], "values": {"filled_shells": {"Hf 5d": {"electrons_per_atom": 3.0, "centre_eV": -3.56, "lower_mark_eV": -5.9, "upper_mark_eV": -1.1}, "Ir 5d": {"electrons_per_atom": 7.9, "centre_eV": -3.23, "lower_mark_eV": -5.4, "upper_mark_eV": -1.2}}, "states_at_the_fermi_level_per_eV_per_atom": 0.44, "mean_states_per_eV_per_atom_in_ranges_from_the_fermi_level": {"−1.5 to 0 eV": 0.67, "−0.3 to 0 eV": 0.35, "0 to 0.3 eV": 0.46, "0 to 1.5 eV": 0.5}, "shares_at_the_fermi_level_percent": {"Ir 5d": 66, "Hf 5d": 19, "the rest": 15}, "states_at_the_fermi_level_per_eV_per_atom_of_its_element": {"Hf 5d": 0.23, "Ir 5d": 0.46}}, "structure": {"cell": {"a": 7.445, "b": 8.347, "c": 4.214}, "sites": [["Hf", "2a", 0, 0, 0], ["Hf", "4j", 0, 0.2873, 0.5], ["Ir", "2b", 0.5, 0, 0], ["Ir", "4e", 0.25, 0.25, 0], ["Ir", "4h", 0.2226, 0, 0.5]], "relaxed_in": "r²SCAN", "starting_structure": "a calculated one, made by putting other elements into a structure from the Materials Project or the Crystallography Open Database and relaxing it with the learned potential PET-OMat"}, "ground_state": {"method": "r²SCAN", "program": "our DFT code", "energy_above_hull_meV_per_atom": 15, "magnetic_order": "none"}, "notes_on_the_results": {"notes": ["Within 1.5 eV of the Fermi level the density of states, per eV and atom and averaged over about 0.1 eV, is highest (1.21) at the lower end of that range. Within 1.5 eV of the Fermi level it is lowest (0.30) at −0.25 eV."]}, "run_times": {"this_property": ["Our DFT code, r²SCAN single point with density of states (8 atoms, 441 k-points, 2,304-point k-mesh for the density of states): 31 s on 16 vCPUs (AMD EPYC)."]}}